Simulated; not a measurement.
{"formula": "Na2AlCrF8", "space_group": "Cmmm", "property": "refractive index and optical absorption", "method": {"name": "r²SCAN+U by independent particles, moved to HSE06's gap, without excitons, local fields, phonons or spin–orbit coupling", "program": "dft", "known_error": "We have no test on magnets, and in our tests on 54 other crystals with direct gaps over 1.2 eV, it missed the refractive index measured below the gap by 3% on average."}, "notes": ["In a magnet one shift for all transitions is crude, and those within an ion's own shell, which colour many such crystals, are missing.", "The onsets share the error of HSE06's gap. In our tests on 44 magnetic insulators of 3d metals, HSE06 missed the measured gap, mostly an edge of absorption, by 0.7 eV on average, and was usually too wide.", "Coordinates of k are in the reciprocal axes of the conventional cell.", "The remaining notes are on the crystal's structure and ground state.", "In our tests on five chlorides and bromides, the gap in r²SCAN with a U was up to 1.5 eV too narrow. We have tested no fluoride, whose gap may be several eV too narrow.", "r²SCAN+U can choose the wrong magnetic order, or give one to a crystal that really has none."], "caution": "The crystal's structure or ground state is in some doubt; see the notes after the results.", "structure": {"cell": {"a": 6.819, "b": 7.093, "c": 5.982}, "sites": [["Na", "4k", 0, 0, 0.2433], ["Al", "2b", 0.5, 0, 0], ["Cr", "2c", 0.5, 0, 0.5], ["F", "4g", 0.2441, 0, 0], ["F", "4h", 0.2271, 0, 0.5], ["F", "8n", 0, 0.3295, 0.2398]], "relaxed_in": "r²SCAN+U (U = 1 eV on Cr)", "starting_structure": "a calculated one from the Alexandria database"}, "values": {"refractive_index_at_long_wavelengths": 1.41, "electronic_permittivity": 1.99, "refractive_index_at_589_nm": 1.42, "refractive_index_at_589_nm_by_polarisation": {"along a": 1.43, "along b": 1.39, "along c": 1.43}, "birefringence_at_long_wavelengths": 0.043, "birefringence_at_589_nm": 0.046, "abbe_number": 82, "onset_of_direct_absorption_at_1_per_μm_eV": 7.22, "onset_above_band_gap_eV": 2.05, "onset_of_direct_absorption_at_10_per_μm_eV": 8.46, "direct_absorption_at_589_nm_per_μm": 0, "efficiency_of_an_ideal_solar_cell_0.5_μm_thick_by_direct_absorption_percent": 0.0}, "ground_state": {"method": "r²SCAN+U", "program": "dft", "energy_above_hull_meV_per_atom": 49, "magnetic_order": "ferromagnetic", "kind_of_order_is_decided_in_this_method": false}, "notes_on_the_results": {"notes": ["Every transition is moved up by 1.80 eV, which makes the least direct gap 5.21 eV, as in HSE06. The band gap in HSE06 is 5.17 eV, and without phonons nothing is absorbed between the two.", "The transition across r²SCAN+U's least direct gap, at a point near k = (0, 0.55, 0.5), is forbidden or nearly so: its Kane energy 2|p|²/m is under 0.01 eV. No transition at that point up to 3.0 eV higher has a mean Kane energy of 1 eV.", "Direct absorption that is under 1 per μm, but can still matter in a thick piece, begins at the least direct gap of 5.21 eV.", "Some polarisation reaches 1 per μm at 7.19 eV, and each has done so by 7.38 eV. But they don't all reach it at once until 8.11 eV. By axis, it is first reached at 7.19 eV along a, 7.22 eV along b and 7.38 eV along c.", "Up to 12 eV, the mean ε₂, smoothed by 0.1 eV, has peaks of 0.23 at 7.5 eV, 1.8 at 9.0 eV, 1.7 at 9.6 eV and 1.4 at 11.0 eV.", "The remaining notes are on the crystal's structure and ground state.", "The magnetic order is undecided, since the lowest states are too close to rank with confidence.", "The gap depends on the order: in r²SCAN+U and on the same k-points, another state, with opposed spins and no net moment, has a gap that is 0.11 eV wider."]}, "run_times": {"this_property": ["HSE06 single point with band energies (12 atoms, 32 k-points, bands at 3 k-points, spin-polarised): 17 s on 16 vCPUs (Intel Xeon).", "r²SCAN+U single point with independent-particle optics (12 atoms, 256 k-points, 86 bands, k·p interpolation between the k-points, spin-polarised): 1.7 min on 4 vCPUs (Intel Xeon).", "r²SCAN+U single point with independent-particle optics (12 atoms, 256 k-points, 1 k-point for the optics, 24 empty bands, spin-polarised): 34 s on 4 vCPUs (Intel Xeon).", "Together these used 13 vCPU-minutes."]}}